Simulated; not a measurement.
{"formula": "BaAgCrSe3", "space_group": "P2_1/m", "property": "band gap", "method": {"name": "HSE06, without phonons or spin–orbit coupling", "program": "dft", "known_error": "In our tests on 44 magnetic insulators of 3d metals, HSE06 missed the measured gap, mostly an edge of absorption, by 0.7 eV on average, and was usually too wide."}, "notes": ["Whether the gap is direct is judged in the zone of the magnetic cell, which is twice as large as the crystal's primitive cell and folds its bands.", "HSE06 can open a false gap in a magnetic chalcogenide, pnictide or intermetallic compound of V, Cr, Fe, Co or Ni that is really a metal, or make a real gap far too wide: in one of our tests three times the measured one.", "The remaining notes are on the crystal's structure and ground state.", "r²SCAN can choose the wrong magnetic order, or give one to a crystal that really has none."], "caution": "The crystal's structure or ground state is in some doubt; see the notes after the results.", "values": {"band_gap_eV": 1.19, "gap_type": "direct", "least_direct_gap_eV": 1.19}, "structure": {"cell": {"a": 7.901, "b": 4.066, "c": 9.537, "beta": 108.36}, "sites": [["Ag", "2e", 0.0837, 0.25, 0.0969], ["Ba", "2e", 0.2321, 0.25, 0.7718], ["Cr", "2e", 0.672, 0.25, 0.6456], ["Se", "2e", 0.1173, 0.25, 0.3773], ["Se", "2e", 0.5412, 0.25, 0.3702], ["Se", "2e", 0.7127, 0.25, 0.9387]], "relaxed_in": "r²SCAN", "starting_structure": "a calculated one from the Open Quantum Materials Database"}, "ground_state": {"method": "r²SCAN", "program": "dft", "energy_above_hull_meV_per_atom": 52, "band_gap_eV": 0.7, "magnetic_order": "antiferromagnetic", "kind_of_order_is_decided_in_this_method": false}, "notes_on_the_results": {"notes": ["The remaining notes are on the crystal's structure and ground state.", "The magnetic order is undecided, since the lowest states are too close to rank with confidence.", "The gap depends on the order: in r²SCAN and on the same k-points, another state, with a net moment of 3.0 μB per formula unit, has a gap that is 0.11 eV narrower."]}, "run_times": {"this_property": ["HSE06 single point with band energies, 2 runs (24 atoms, 15 k-points, bands at 8 k-points, spin-polarised): 73 to 74 s each on 32 vCPUs (AMD EPYC).", "PBEsol+U single point, 6 runs (24 atoms, 6 k-points, spin-polarised): 15 to 27 s each on 4 vCPUs (AMD EPYC), summing to 2.1 min.", "PBEsol+U search for the lowest filling of the orbitals (24 atoms, 6 k-points, spin-polarised, light settings): 21 s on 4 vCPUs (AMD EPYC).", "Together these used 88 vCPU-minutes."]}}